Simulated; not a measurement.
{"formula": "Li2AgScBr6", "space_group": "R3", "property": "refractive index and optical absorption", "method": {"name": "r²SCAN+rVV10 by independent particles, moved to HSE06's gap, without excitons, local fields, phonons or spin–orbit coupling", "program": "dft", "known_error": "In our tests on 54 crystals with direct gaps over 1.2 eV, it missed the refractive index measured below the gap by 3% on average, while Abbe numbers were about a quarter too high, and absorption near the edge was often only half the measured."}, "notes": ["The onsets share the error of HSE06's gap. In our tests on 80 compounds of Cu or Ag, HSE06 missed the measured gap by 0.35 eV on average, and was usually too narrow.", "Coordinates of k are in the reciprocal axes of the conventional cell.", "The remaining notes are on the crystal's structure and ground state.", "r²SCAN+rVV10 puts Cu's and Ag's filled d levels too high, so such a compound's gap is typically 1 to 2 eV too narrow, and can close."], "caution": "Some of these results are doubtful; see the notes after them.", "structure": {"cell": {"a": 6.776, "c": 18.745}, "sites": [["Li", "3a", 0, 0, 0], ["Li", "3a", 0, 0, 0.49], ["Ag", "3a", 0, 0, 0.19], ["Sc", "3a", 0, 0, 0.6776], ["Br", "9b", -0.0005, 0.3417, 0.4193], ["Br", "9b", 0.0136, 0.6443, 0.2564]], "relaxed_in": "r²SCAN+rVV10", "starting_structure": "a calculated one from the Alexandria database"}, "values": {"refractive_index_at_long_wavelengths": 1.98, "electronic_permittivity": 3.91, "refractive_index_at_589_nm": 2.04, "refractive_index_at_589_nm_by_polarisation": {"across c": 2.04, "along c": 2.05}, "birefringence_at_long_wavelengths": 0.008, "birefringence_at_589_nm": 0.013, "abbe_number": 20, "onset_of_direct_absorption_at_1_per_μm_eV": 3.98, "onset_above_band_gap_eV": 0.14, "onset_of_direct_absorption_at_10_per_μm_eV": 4.05, "direct_absorption_at_589_nm_per_μm": 0, "efficiency_of_an_ideal_solar_cell_0.5_μm_thick_by_direct_absorption_percent": 0.0}, "ground_state": {"method": "r²SCAN+rVV10", "program": "dft", "energy_above_hull_meV_per_atom": 19, "magnetic_order": "none"}, "notes_on_the_results": {"notes": ["Every transition is moved up by 1.04 eV, which makes the least direct gap 3.93 eV, as in HSE06. The band gap in HSE06 is 3.84 eV, and without phonons nothing is absorbed between the two.", "The transition across r²SCAN+rVV10's least direct gap, at the zone-boundary point k = (0, 0.5, 1), is weak: its Kane energy 2|p|²/m is 0.03 eV, as a mean over polarisations. No transition at that point up to 3.0 eV higher has a mean Kane energy of 1 eV.", "The polarisations' onsets lie close together: their spread, from where one reaches 1 per μm to where all do, is 0.01 eV.", "Up to 11 eV, the mean ε₂, smoothed by 0.1 eV, has peaks of 3.1 at 4.3 eV, 3.8 at 5.5 eV, 3.1 at 6.5 eV and 3.6 at 8.0 eV.", "Spin–orbit coupling, which is left out, narrows the band gap by 0.07 eV, and may move the onsets by as much."]}, "run_times": {"this_property": ["HSE06 single point with band energies (10 atoms, 50 k-points, bands at 5 k-points): 19 s on 16 vCPUs (AMD EPYC).", "r²SCAN+rVV10 single point with independent-particle optics (10 atoms, 4×4×4 k-mesh, 90 bands, k·p interpolation between the k-points): 54 s on 4 vCPUs (Intel Xeon).", "r²SCAN+rVV10 single point with independent-particle optics (10 atoms, 4×4×4 k-mesh, 1 k-point for the optics, 26 empty bands): 54 s on 4 vCPUs (Intel Xeon).", "Together these used 12 vCPU-minutes."]}}